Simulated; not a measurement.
{"formula": "NaLi2In6", "space_group": "Immm", "property": "electric field gradients and quadrupole couplings", "method": {"name": "r²SCAN", "program": "dft", "known_error": "In our tests on 74 crystals, 83 quadrupole couplings of various elements lay typically 10% from the measured ones, and within 25% four times in five, though small ones can be far off."}, "notes": ["The gradients are for atoms at rest. Vzz is the tensor's principal value of largest size. A coupling is the size of eQVzz/h, for the isotope's tabulated quadrupole moment Q (Stone, IAEA, INDC(NDS)-0833, 2021). A site's number counts its element's sites in the structure's order.", "Spin–orbit coupling is left out, which can move the gradients at and beside In. In our tests it moved some heavy elements' by next to nothing, and Bi's in Bi₂Se₃ by over half."], "caution": "Some of these results are doubtful; see the notes after them.", "values": {"sites": {"Na": {"Vzz_1e21_V_per_m2": -0.3, "asymmetry": 0.21, "isotope": "23Na", "quadrupole_coupling_size_MHz": 0.745, "highest_NQR_line_MHz": 0.375}, "Li": {"Vzz_1e21_V_per_m2": -0.04}, "In1": {"Vzz_1e21_V_per_m2": 14.7, "asymmetry": 0.07, "Vzz_axis": "along a", "isotope": "115In", "quadrupole_coupling_size_MHz": 275, "highest_NQR_line_MHz": 45.9}, "In2": {"Vzz_1e21_V_per_m2": 12.4, "asymmetry": 0.21, "Vzz_axis": "along a", "isotope": "115In", "quadrupole_coupling_size_MHz": 231, "highest_NQR_line_MHz": 38.4}}}, "structure": {"cell": {"a": 3.592, "b": 8.392, "c": 14.338}, "sites": [["Na", "2a", 0, 0, 0], ["Li", "4j", 0.5, 0, 0.3616], ["In", "4h", 0, 0.1702, 0.5], ["In", "8l", 0, 0.3261, 0.321]], "relaxed_in": "r²SCAN", "starting_structure": "a calculated one from the Alexandria database"}, "ground_state": {"method": "r²SCAN", "program": "dft", "energy_above_hull_meV_per_atom": 19, "magnetic_order": "none"}, "notes_on_the_results": {"notes": ["By Löwdin's projections, In1's p orbital along the axis of Vzz holds 0.69 electrons, and the two across it 0.84 each on average; In2's p orbital along the axis of Vzz holds 0.60 electrons, and the two across it 0.79 each on average. These counts move charge from anions to cations, so they compare only between sites with like neighbours, and to about 0.03 electron. In our tests an imbalance of under 0.2 electron followed the gradient poorly.", "At Na and Li, a coarser mesh of k-points may change the gradient by up to a quarter, or by 0.04 × 10²¹ V/m² where it is small.", "At Li the asymmetry comes out as 0.99, and 7Li's coupling and highest NQR line as 0.036 and 0.021 MHz. Only Vzz is given as a value, and it shows only that the gradient is near zero, since in a metal so small a one may be mostly the k-mesh's noise.", "Where the asymmetry is near 1, Vzz's sign and axis say little."]}, "run_times": {"this_property": ["r²SCAN single point with electric field gradients, 2 runs (9 atoms): 5 s (1,080 k-points) and 17 s (1,800 k-points) on 16 vCPUs.", "r²SCAN single point (9 atoms, 480 k-points): 24 s on 4 vCPUs (Intel Xeon).", "Together these used 7.5 vCPU-minutes."]}}